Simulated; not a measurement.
{"material": "amorphous SiO₂/largely crystalline HfO₂ with an oxide layer of Tl, at 3.6×10¹⁴ cations/cm²", "family": "thinner and thicker dipole layers between amorphous silica and largely crystalline hafnia", "design": {"dopant": "Tl", "codopant": null, "share": 50, "cations": 4}, "added_cations_1e14_per_cm2": {"Tl": 3.63}, "method": "Learned potentials made this structure. NEP89 quenched the two films, and PET-MAD relaxed them, and then, with every mass set to 25 u, melted the middle of the stack at 5000 K, held it at 3200 K for 4.5 ps, cooled it to 1400 K in 9 ps and then to 100 K, and relaxed it. r²SCAN at 500 eV (PAW, Γ point, dipole correction) then relaxed it for up to 12 steps, towards 0.12 eV/Å. Atoms tagged 0 stayed where the potentials put them, and those tagged 2 moved as one body. The undoped stacks' and crystalline oxides' values were calculated beforehand in the DFT code, with the same PAW files. A threshold shift is the vacuum step of a blank, which is the same stack with a layer of HfO₂, less this stack's. The blank's layer has as many cations as this one. What HSE06 adds to the blank is taken from a blank with eight. No cell was tested for whether bonds still join the silica to the hafnia.", "check_against_measurements": "At this dose the method failed its check. With La, Al and Y, mean shifts from the blank were 0.165 V off, where predicting no shift gives 0.166, though the three came out in the measured order. From the stack with no layer, which wasn't the check's zero, they were 0.05 V off. The measured values were interpolated or scaled from other doses, and the other elements and quantities are unchecked at this one. No measured shift was compared for Tl.", "limits": "There is no silicon channel, gate metal or fixed charge, and the layer was put at the interface by hand. The potentials have no explicit long-range electrostatics. PET-MAD's energies favour large dipoles more than r²SCAN's do, so it probably exaggerates differences between layers. The slab's free faces can set its gap. The melt's height is fixed by an assumed volume for each oxide, which the added thickness mostly repeats.", "note": "This is one small glass. Its step scatters from glass to glass by 0.6 to 1.2 V, depending on the layer, so only the mean of many is a prediction. A state's shares are as the DFT code divides it among the atoms, and another division would give other shares.", "zero_of_the_shifts": "The blank only adds HfO₂ to HfO₂, which should shift nothing, yet its vacuum step lies 0.21 ± 0.05 V from that of the stack with no layer, for an unknown cause. So the zero of these shifts is unsure by about that much, and those from the blank were mostly more negative than the measured ones.", "threshold_shift_of_all_cells_V": {"mean": -0.675, "standard_error": 0.078, "cells": 127, "mean_from_the_stack_with_no_layer": -0.463}, "r2SCAN": {"vacuum_step_hafnia_less_silica_eV": -1.175, "slab_gap_eV": 3.697, "highest_filled_state_shares": {"Si": 0.03, "O": 0.64, "Hf": 0.0, "Tl": 0.32}, "lowest_empty_state_shares": {"Si": 0.0, "O": 0.39, "Hf": 0.61, "Tl": 0.0}, "threshold_shift_V": -0.146, "largest_force_left_eV_per_angstrom": 0.689, "dopants": {"Tl": {"effective_coordination_number": 4.05, "oxygen_bond_angstrom": 2.694, "share_of_its_oxygens_on_Si": 0.93, "share_of_its_oxygens_on_Hf": 0.33}}, "Si_O_Si_bridges": 43, "oxygens_on_one_Si": 10, "O_O_bonds": 0}, "structure_from_the_learned_potentials": {"cell_angstrom": [10.5, 10.5, 28.0], "elements": "Si Si O O O O Si Si O Si Si Si O O Si O O O O O Si Si Si O Si Si O O Si Si O Si O O O O O Si Si O O O O O O O O O O O Si O Si O O O Si O O O Si O O O O O O O O Si Si O O O O O Hf Hf Hf O O O Hf O O O O O Hf O Hf O Hf O O O O Hf O O Hf O Hf Hf Hf O O Hf Hf O Hf O O O O O Hf O O O O O Hf Hf Hf O Hf O Hf O O O O O O Hf O O O O O Hf O Hf Tl Tl O O Tl Tl", "tags": "111011101000100000101010100111110001000011100110010010100101111001100101112111111212122221212121122212221112112222121112212121122211112222221121111111", "positions_angstrom": [[1.27, 8.937, 13.978], [8.008, 1.199, 9.351], [1.955, 5.715, 9.77], [2.651, 1.291, 7.378], [2.508, 8.332, 13.017], [7.372, 10.243, 12.042], [3.912, 7.902, 12.23], [8.625, 1.405, 6.269], [7.952, 7.776, 12.897], [2.862, 2.906, 7.309], [1.826, 6.92, 8.662], [10.411, 3.842, 6.219], [4.19, 6.314, 12.209], [6.499, 3.457, 7.542], [7.624, 4.631, 7.586], [4.256, 3.054, 6.388], [7.015, 5.874, 6.763], [8.949, 10.359, 5.846], [5.381, 8.557, 12.591], [7.37, 8.236, 5.721], [0.177, 1.394, 14.049], [3.783, 0.12, 7.416], [2.357, 4.161, 10.09], [3.461, 9.398, 6.385], [6.943, 8.711, 11.989], [7.291, 8.768, 8.927], [8.755, 1.414, 7.912], [8.459, 6.589, 15.213], [10.063, 2.681, 11.123], [7.428, 3.959, 10.405], [10.39, 2.192, 12.626], [4.738, 4.811, 12.085], [2.096, 7.242, 5.516], [6.136, 8.044, 8.037], [7.091, 1.838, 5.783], [5.074, 4.379, 13.618], [9.135, 4.276, 7.132], [0.604, 6.722, 6.003], [6.324, 7.329, 6.573], [3.176, 3.6, 8.768], [3.992, 2.895, 15.381], [0.591, 10.386, 13.488], [7.076, 2.426, 9.906], [7.843, 4.937, 9.15], [9.776, 2.42, 5.637], [7.203, 8.132, 10.433], [1.532, 8.387, 9.291], [1.421, 3.504, 6.802], [3.222, 7.095, 7.839], [8.845, 3.796, 11.243], [3.409, 7.758, 6.36], [8.639, 8.682, 7.968], [8.754, 7.931, 14.319], [4.869, 7.239, 5.852], [3.652, 8.338, 10.718], [10.0, 7.893, 5.738], [8.78, 8.806, 6.319], [1.953, 10.488, 10.819], [7.026, 10.352, 9.175], [10.412, 7.986, 14.004], [4.504, 4.403, 15.175], [6.138, 4.533, 11.242], [0.962, 3.323, 10.48], [5.224, 0.85, 7.192], [3.758, 9.966, 8.877], [1.456, 2.074, 14.732], [3.471, 4.033, 11.317], [0.204, 5.249, 5.382], [0.657, 6.54, 7.62], [2.695, 9.39, 9.954], [5.748, 2.313, 6.67], [9.384, 1.396, 10.312], [3.288, 5.458, 15.35], [6.328, 2.441, 18.917], [8.03, 2.392, 22.612], [1.168, 0.682, 17.026], [7.557, 5.92, 16.943], [5.157, 4.121, 18.47], [4.95, 7.693, 18.442], [3.541, 7.746, 17.008], [3.674, 0.485, 16.787], [2.78, 5.896, 22.606], [10.297, 7.408, 18.48], [10.472, 2.394, 22.555], [2.03, 9.27, 15.306], [8.032, 5.89, 22.607], [2.774, 9.395, 22.61], [10.426, 7.647, 20.598], [9.177, 7.643, 22.185], [7.982, 3.964, 16.245], [6.59, 9.391, 21.085], [1.159, 2.371, 19.045], [9.178, 0.64, 22.187], [1.165, 5.86, 18.982], [7.703, 4.138, 20.795], [6.211, 7.608, 16.843], [8.571, 7.89, 17.739], [3.924, 0.642, 22.185], [5.176, 0.641, 20.6], [7.705, 0.639, 20.799], [2.525, 2.2, 16.521], [5.177, 7.64, 20.598], [3.924, 7.644, 22.182], [3.926, 4.143, 22.186], [10.425, 0.767, 18.517], [6.341, 9.433, 18.844], [1.472, 4.084, 16.972], [1.341, 5.896, 21.079], [7.4, 9.325, 16.982], [6.478, 5.816, 18.842], [6.59, 5.89, 21.084], [7.704, 7.643, 20.797], [5.176, 4.142, 20.602], [10.428, 0.642, 20.599], [0.856, 9.334, 18.87], [10.473, 5.895, 22.552], [2.459, 6.027, 17.074], [6.452, 0.749, 16.783], [3.858, 2.609, 18.168], [2.454, 7.647, 20.791], [2.455, 0.646, 20.793], [3.835, 9.48, 18.766], [6.589, 2.388, 21.085], [8.119, 2.018, 16.569], [1.338, 9.396, 21.08], [8.852, 0.152, 17.509], [5.01, 0.744, 18.339], [10.468, 9.396, 22.554], [1.341, 2.395, 21.082], [2.779, 2.395, 22.611], [9.324, 2.547, 18.082], [8.153, 9.213, 15.101], [9.287, 5.546, 18.032], [5.558, 4.728, 16.445], [5.215, 9.391, 22.552], [9.177, 4.14, 22.182], [5.221, 2.391, 22.559], [5.223, 5.895, 22.558], [8.026, 9.392, 22.618], [2.455, 4.145, 20.795], [3.866, 5.751, 18.517], [0.122, 4.074, 18.482], [10.427, 4.141, 20.596], [2.364, 9.419, 17.246], [6.744, 1.166, 13.671], [10.133, 9.405, 11.076], [9.346, 1.578, 14.994], [1.013, 7.466, 16.947], [3.181, 1.194, 12.556], [9.973, 4.655, 14.537]]}, "structure_after_r2SCAN": {"cell_angstrom": [10.5, 10.5, 28.0], "elements": "Si Si O O O O Si Si O Si Si Si O O Si O O O O O Si Si Si O Si Si O O Si Si O Si O O O O O Si Si O O O O O O O O O O O Si O Si O O O Si O O O Si O O O O O O O O Si Si O O O O O Hf Hf Hf O O O Hf O O O O O Hf O Hf O Hf O O O O Hf O O Hf O Hf Hf Hf O O Hf Hf O Hf O O O O O Hf O O O O O Hf Hf Hf O Hf O Hf O O O O O O Hf O O O O O Hf O Hf Tl Tl O O Tl Tl", "tags": "111011101000100000101010100111110001000011100110010010100101111001100101112111111212122221212121122212221112112222121112212121122211112222221121111111", "positions_angstrom": [[1.552, 8.739, 13.808], [8.054, 1.16, 9.355], [1.935, 5.688, 9.754], [2.651, 1.291, 7.378], [2.74, 8.234, 12.78], [7.648, 10.036, 12.114], [4.152, 7.792, 12.093], [8.625, 1.405, 6.269], [8.201, 7.479, 12.764], [2.862, 2.906, 7.309], [1.826, 6.92, 8.662], [10.411, 3.842, 6.219], [4.339, 6.198, 12.14], [6.499, 3.457, 7.542], [7.624, 4.631, 7.586], [4.256, 3.054, 6.388], [7.015, 5.874, 6.763], [8.949, 10.359, 5.846], [5.614, 8.384, 12.545], [7.37, 8.236, 5.721], [0.344, 1.215, 14.086], [3.783, 0.12, 7.416], [2.342, 4.136, 10.076], [3.461, 9.398, 6.385], [7.176, 8.527, 11.981], [7.291, 8.768, 8.927], [8.755, 1.414, 7.912], [9.026, 6.13, 14.957], [10.108, 2.576, 11.169], [7.515, 3.906, 10.369], [10.469, 2.018, 12.65], [4.825, 4.698, 11.926], [2.096, 7.242, 5.516], [6.136, 8.044, 8.037], [7.091, 1.838, 5.783], [5.249, 4.055, 13.347], [9.135, 4.276, 7.132], [0.604, 6.722, 6.003], [6.324, 7.329, 6.573], [3.176, 3.6, 8.768], [4.221, 2.41, 14.981], [0.764, 10.196, 13.565], [7.132, 2.385, 9.885], [7.843, 4.937, 9.15], [9.776, 2.42, 5.637], [7.321, 8.056, 10.382], [1.598, 8.352, 9.362], [1.421, 3.504, 6.802], [3.222, 7.095, 7.839], [8.901, 3.703, 11.246], [3.409, 7.758, 6.36], [8.639, 8.682, 7.968], [9.171, 7.513, 14.093], [4.869, 7.239, 5.852], [3.914, 8.26, 10.583], [10.0, 7.893, 5.738], [8.78, 8.806, 6.319], [2.101, 10.377, 10.91], [7.026, 10.352, 9.175], [10.791, 7.657, 13.678], [4.589, 3.977, 14.83], [6.184, 4.494, 11.069], [0.988, 3.27, 10.517], [5.224, 0.85, 7.192], [3.758, 9.966, 8.877], [1.635, 1.918, 14.726], [3.472, 3.986, 11.27], [0.204, 5.249, 5.382], [0.657, 6.54, 7.62], [2.812, 9.308, 9.996], [5.748, 2.313, 6.67], [9.432, 1.323, 10.311], [3.364, 5.053, 14.867], [7.169, 1.913, 18.607], [8.837, 1.919, 22.371], [1.704, 0.183, 16.744], [8.337, 5.661, 16.83], [5.959, 3.724, 18.099], [5.647, 7.252, 18.257], [4.282, 7.305, 16.732], [4.226, 0.043, 16.603], [3.587, 5.423, 22.364], [11.071, 6.953, 18.258], [11.278, 1.921, 22.314], [2.395, 8.852, 15.117], [8.839, 5.417, 22.366], [3.58, 8.922, 22.368], [11.232, 7.174, 20.357], [9.983, 7.17, 21.944], [7.811, 3.635, 16.721], [7.396, 8.918, 20.843], [1.948, 1.869, 18.752], [9.984, 0.168, 21.946], [1.953, 5.418, 18.763], [8.51, 3.665, 20.554], [6.934, 7.19, 16.67], [9.332, 7.479, 17.534], [4.73, 0.17, 21.944], [5.982, 0.168, 20.359], [8.512, 0.166, 20.558], [3.031, 1.734, 16.414], [5.983, 7.168, 20.357], [4.73, 7.171, 21.941], [4.733, 3.67, 21.945], [11.083, 0.33, 18.303], [7.044, 8.953, 18.671], [2.304, 3.647, 16.873], [2.147, 5.423, 20.838], [8.074, 8.929, 16.831], [7.23, 5.441, 18.649], [7.397, 5.417, 20.842], [8.511, 7.17, 20.556], [5.982, 3.669, 20.361], [11.234, 0.17, 20.358], [1.571, 8.879, 18.62], [11.279, 5.422, 22.311], [3.283, 5.555, 16.886], [6.964, 0.222, 16.556], [4.66, 2.151, 17.911], [3.26, 7.174, 20.549], [3.262, 0.173, 20.552], [4.509, 9.007, 18.557], [7.396, 1.916, 20.844], [8.447, 1.691, 16.834], [2.144, 8.923, 20.838], [9.317, -0.165, 17.594], [5.615, 0.268, 18.143], [11.275, 8.923, 22.313], [2.147, 1.922, 20.84], [3.585, 1.922, 22.369], [10.064, 2.195, 17.897], [8.742, 8.794, 14.968], [10.103, 5.108, 17.728], [5.383, 4.405, 16.191], [6.021, 8.918, 22.311], [9.984, 3.667, 21.941], [6.027, 1.918, 22.317], [6.029, 5.422, 22.317], [8.832, 8.919, 22.376], [3.261, 3.672, 20.554], [4.65, 5.369, 18.427], [0.906, 3.641, 18.286], [11.233, 3.668, 20.355], [3.016, 8.925, 16.991], [7.035, 1.121, 13.65], [10.209, 9.325, 11.062], [9.532, 1.371, 15.067], [1.777, 6.949, 16.739], [3.469, 1.118, 12.479], [11.489, 4.653, 14.027]]}, "run_times": ["melt and quench of 2 cells with the learned potential PET-MAD, 64 runs (150 atoms): 1,851 to 4,333 s each on 4 vCPUs (AMD EPYC, Intel Xeon).", "r²SCAN relaxation, 127 runs (150 atoms): 107 to 1,980 s each on 16 vCPUs (AMD EPYC, Intel Xeon).", "HSE06 single point, 4 runs (150 atoms): 478 to 861 s each on 16 vCPUs (AMD EPYC, Intel Xeon)."]}